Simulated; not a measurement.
{"formula": "DyFe4Al8", "space_group": "I4/mmm", "property": "surface energy and work function", "of": {"face": "(1 1 0)", "termination": "half a plane of Fe, with 2 Al at 0.98 Å beneath it as cut"}, "method": {"name": "r²SCAN on a slab", "program": "our DFT code", "known_error": "In our r²SCAN tests on four faces of Fe and Ni, work functions were 0.25 to 1.0 eV too low, and Fe's mean surface energy matched measurement; other magnets' are untested."}, "notes": ["The slab was started in the crystal's magnetic order, and no other was tried at the face.", "The surface stress is rough: in our test on one face of a metal, it went from 0.8 to 1.9 N/m with the mesh and the thickness.", "The moments are sizes, for each element's outermost atoms, however deep those lie. Each is within a sphere whose radius is about 0.4 of its atom's shortest bond, so a change in that bond at the face changes the value by that alone.", "The cut leaves half of one plane on each side, and a face that ends in a whole plane can have very different values.", "The cut breaks 32.5 Al–Al (2.76 to 3.17 Å), 26.0 Fe–Al (2.52 to 2.63 Å) and 6.5 Dy–Fe (3.32 Å) bonds per nm², for the two new faces together.", "The slab is bare and stoichiometric. A learned potential (PET-OMat) chose its cut and starting positions, from which r²SCAN relaxed it. A reconstruction may have been missed, and no other thickness was tried.", "The remaining notes are on the crystal's structure and ground state.", "Dy is calculated as trivalent, with its 4f electrons held in the core, so their moment and levels are left out. Its PAW file is pslibrary's, regenerated with an added f projector that was set by agreement with VASP.", "r²SCAN can give a metal moments that are too large, or that the real one lacks, and can choose the wrong order."], "values": {"surface_energy_J_per_m2": 2.01, "work_function_eV": 4.23, "tensile_surface_stress_averaged_over_directions_N_per_m": 0.7, "outer_atoms_move_out_from_slab_middle_A": {"Fe": -0.15}, "moment_within_spheres_of_topmost_atoms_μB": {"Fe": 2.76}, "their_moment_within_spheres_in_the_crystal_μB": {"Fe": 2.0}}, "structure": {"cell": {"a": 8.713, "c": 4.992}, "sites": [["Dy", "2a", 0, 0, 0], ["Fe", "8f", 0.25, 0.25, 0.25], ["Al", "8i", 0.3415, 0, 0], ["Al", "8j", 0.278, 0.5, 0]], "relaxed_in": "r²SCAN", "starting_structure": "a calculated one from the Materials Project", "slab": {"atoms": 52, "thickness_A": 12.3, "surface_cell": {"a": 4.99, "b": 12.32, "gamma": 90.0}}}, "ground_state": {"method": "r²SCAN", "program": "our DFT code", "energy_above_hull_meV_per_atom": 0, "magnetic_order_without_4f_moments": "ferromagnetic"}, "notes_on_the_results": {"notes": ["Another cut of this face gives 1.99 J/m², as the mean of its two sides.", "Another cut of this face gives 2.04 J/m², as the mean of its two sides."]}, "run_times": {"this_property": ["The learned potential PET-OMat, first guess at the structure, which DFT may not use (13 atoms): 12 s on 4 vCPUs (AMD EPYC).", "The learned potential PET-OMat, screening and relaxations of candidate slabs, 3 runs (at most 96 atoms): from 61 s (1 face) to 3.0 min (12 faces) on 16 vCPUs (AMD EPYC), summing to 5.2 min.", "Our DFT code, r²SCAN relaxation in a fixed cell, 6 runs (spin-polarised, cell with vacuum): from 66 s (26 atoms, 64 k-points, 4 steps) to 3.3 min (39 atoms, 36 k-points, 6 steps) on 16 vCPUs (AMD EPYC), summing to 11 min.", "Our DFT code, r²SCAN single point, 10 runs (spin-polarised): from 24 s (13 atoms, 11×11×11 k-mesh) to 3.8 min (39 atoms, 81 k-points, cell with vacuum) on 16 vCPUs (AMD EPYC), summing to 17 min.", "Together these used 8.8 vCPU-hours.", "These runs were for 6 cuts of its faces together."]}}